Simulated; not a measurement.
{"formula": "RhPd2Be3", "space_group": "P4/mmm", "property": "plasma frequency and Fermi velocity", "method": {"name": "r²SCAN", "program": "The DFT code and BoltzTraP2 26.3.1", "known_error": "In our tests on 28 metals, its plasma frequencies missed the measured ones by 13% in the median and were mostly too high, most of all in the magnets Fe and FeSn, at 1.7 and 2.6 times the measured."}, "notes": ["BoltzTraP2 interpolated the bands from 300 irreducible k-points. The sums over the Fermi surface are at 300 K, without spin–orbit coupling. The plasma frequency is Drude's, unscreened. All electrons are taken to have one mean free path λ, which isn't calculated. Correlations that make electrons heavier are left out."], "values": {"plasma_frequency_eV": 5.99, "rms_fermi_velocity_1e5_m_per_s": 10.7, "resistivity_times_mean_free_path_1e-16_ohm_m2": 15.1, "lowest_plasma_frequency_eV": 5.82, "highest_plasma_frequency_eV": 6.07, "resistivity_times_mean_free_path_along_best_axis_1e-16_ohm_m2": 14.8, "resistivity_times_mean_free_path_along_worst_axis_1e-16_ohm_m2": 15.8}, "structure": {"cell": {"a": 2.798, "c": 8.369}, "sites": [["Rh", "1a", 0, 0, 0], ["Pd", "2g", 0, 0, 0.3332], ["Be", "1d", 0.5, 0.5, 0.5], ["Be", "2h", 0.5, 0.5, 0.1502]], "relaxed_in": "r²SCAN", "starting_structure": "a calculated one from the Alexandria database"}, "ground_state": {"method": "r²SCAN", "program": "dft", "energy_above_hull_meV_per_atom": 0, "magnetic_order": "none"}, "notes_on_the_results": {"notes": ["The plasma frequency is 6.07 eV in the ab plane and 5.82 along c, with a root mean square of 5.99. On their own k-mesh, these sums have 0.13 states per eV and atom at the Fermi level.", "The resistivity times λ is 14.8 × 10⁻¹⁶ Ω m² in the ab plane and 15.8 along c, with a harmonic mean of 15.1."]}, "run_times": {"this_property": ["r²SCAN single point with band energies, 3 runs (6 atoms, 726 k-points): from 15 s (bands at 126 k-points) to 16 s (bands at 320 k-points) on 4 vCPUs (Intel Xeon), summing to 47 s.", "BoltzTraP2, band interpolation and Boltzmann transport, 2 runs (6 atoms, 7 bands): 14 s (300 irreducible k-points) and 18 s (126 irreducible k-points) on 4 vCPUs (Intel Xeon).", "Together these used 5.3 vCPU-minutes."]}}